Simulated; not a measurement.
{"formula": "CsC3N3Se3", "space_group": "C2/c", "property": "lattice thermal conductivity", "of": {"temperature_K": 600}, "method": {"name": "the phonons' Boltzmann equation by relaxation times, with three-phonon and isotope scattering, and wave-like tunnelling between branches, on forces from r²SCAN+rVV10", "program": "The DFT code and phono3py 4.13, with our own scripts for the force constants", "known_error": "In our tests near 300 K, some in PBEsol, crystals that were too anharmonic for this method or had imaginary modes came out at 0.3 to 4 times the measured value."}, "notes": ["The crystal is taken as perfectly ordered, and any mixing of its elements on one kind of site, as in a solid solution, would usually lower the conductivity, and greatly if their masses differ widely.", "An element's sites are numbered in the order in which the structure lists them.", "Wavevectors q are in the reciprocal axes of the conventional cell.", "The remaining notes are on the crystal's structure and ground state.", "The gap in r²SCAN+rVV10 is typically 20 to 30% too narrow, by our tests."], "caution": "Some of these results are doubtful; see the notes after them.", "values": {"conductivity_W_per_m_K": null}, "structure": {"cell": {"a": 7.797, "b": 22.32, "c": 5.199, "beta": 93.12}, "sites": [["Cs", "4e", 0, 0.2219, 0.25], ["C", "4e", 0, 0.639, 0.25], ["C", "8f", 0.2156, 0.1235, 0.8192], ["N", "4e", 0, 0.6911, 0.25], ["N", "8f", 0.2314, 0.1684, 0.7084], ["Se", "4e", 0, 0.5574, 0.25], ["Se", "8f", 0.1846, 0.0574, 0.0126]], "relaxed_in": "r²SCAN+rVV10", "starting_structure": "a calculated one from the Materials Project"}, "ground_state": {"method": "r²SCAN+rVV10", "program": "dft", "energy_above_hull_meV_per_atom": 400, "magnetic_order": "none"}, "notes_on_the_results": {"notes": ["The conductivity isn't settled, since the fitted force constants give imaginary phonons, among them a long sound wave of 3i cm⁻¹ at q = (1/12, 1/12, 0) (in the Brillouin zone of C2/c), moving the atoms mostly along b, with 52% of its kinetic energy on Se (36% on Se2 and 16% on Se1), 30% on Cs and 10% on N, which may be the fit's error or a real instability.", "With the imaginary modes simply left out, phono3py gives 0.39 W/(m K) at 600 K, as a mean over directions, with principal values from 0.24 to 0.57. That is by relaxation times and tunnelling, and without four-phonon scattering. It may be far off, and counts as no value. In our test in DFT, five real crystals with modes of up to 110i cm⁻¹ came out at 0.3 to 1.9 times their measured conductivities.", "In its harmonic spectrum, by frozen waves, a mode at Γ or on the zone's boundary is too soft, beside the calculation's noise, to be sure of its frequency or that it's real."]}, "run_times": {"this_property": ["Drawing of randomly displaced supercells: 1 s on 4 vCPUs (AMD EPYC).", "r²SCAN+rVV10 single point, 74 runs: from 8 s (60 atoms, 2×2×2 k-mesh) to 95 s (100 atoms, 12 k-points) on 16 vCPUs, summing to 25 min.", "r²SCAN DFPT permittivity and Born charges with their ground state (20 atoms, 36 k-points, further k-points of its own for the field's response): 53 s on 16 vCPUs (Intel Xeon).", "phono3py, harmonic phonons, after a fit of force constants to given forces (20 atoms, 378 q-points): 2.3 min on 16 vCPUs (AMD EPYC).", "phono3py, phonon Boltzmann transport by relaxation times with three-phonon scattering, after a fit of force constants to given forces (20 atoms, 378 q-points): 6.7 min on 16 vCPUs (AMD EPYC).", "Together these used 9.2 vCPU-hours."]}}